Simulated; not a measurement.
{"title": "On β-Si₃N₄(0001) with 6.0 F and 6.0 NH per nm², one Si atom takes 1 tfac in exchange for the surface's halide", "sort": "ligand exchange", "process": "A model of a step in thermal atomic layer etching. Materials and reagents are varied systematically, so this pair needn't be a known or workable etch.", "surface": "β-Si₃N₄(0001) with 6.0 F and 6.0 NH per nm². The reacting atom is one of the top Si atoms, chosen for its bonds to F. It starts with 3 N and 1 F as neighbours, of which 1 F is terminal.", "notation": "Each energy is that of its equation's right side less the left, so it's negative where energy is released. What isn't in square brackets is a gas. tfac is trifluoroacetylacetonate.", "series": [{"series": "On fluorides and fluorinated surfaces, a metal atom takes 1 tfac in exchange for the surface's halide", "what_changes": "the surface", "here": "β-Si₃N₄(0001) with 6.0 F and 6.0 NH per nm²"}, {"series": "On β-Si₃N₄(0001) with 6.0 F and 6.0 NH per nm², one Si atom takes 1 of an anionic ligand in exchange for the surface's halide", "what_changes": "the ligand", "here": "tfac"}], "method": {"slab": "The slab was cut from the bulk crystal, with five atomic planes. Its lowest layers are held at the bulk's places, and their cut bonds are capped with H. Its top was annealed with the learned potential PET-MAD-S 1.6, and r²SCAN+rVV10 then chose among several forms. For this record DFT relaxed all but the 60 held atoms of the slab's 141 (Si₄₅N₆₀H₂₇F₉), in a periodic cell of 13.16 by 13.16 Å at 120° (1.50 nm²) that is 27.5 Å high.", "dft": "Plane-wave PAW DFT in our DFT code, with a cutoff of 570 eV (around which the plane waves fade out), the Γ point alone, Gaussian smearing of 0.02 eV and a dipole correction. Each gas is one molecule in a box, at the same cutoff. Structures were converged on r²SCAN+rVV10's own forces, to 0.03 eV/Å unless a doubt says otherwise, by our optimiser, in which a learned potential only chooses the next point. Each energy is then a single point with a search for lower electronic states, magnetic ones included. The values in HSE06-D3(BJ), rev-vdW-DF2, RPBE and ωB97M-V are such single points on r²SCAN+rVV10's structures, and not those methods' own minima or saddles. RPBE has no dispersion term, so can put a state that dispersion binds, as it does a large adsorbed molecule, far too high.", "search": "Each changed surface was searched with the potential PET-MAD-S 1.6, learned from r²SCAN without spin, with D3(BJ) added, in 144 relaxations from random starts, short hot dynamics, ligands placed anew and hops of anions. Only forms in which every ligand is whole and bonded to the reacting atom, and no other metal atom has moved by over 1.6 Å, were counted. None was counted in which a bridge between two other Si has opened. Molecules' shapes and spins were searched with the learned potential OrbMol-v2. DFT relaxed the lowest one or few of each, and its own lowest is given. A lower form may exist."}, "known_errors": ["This sort missed our check against the temperatures at which chlorosilanes and TiCl₄ begin to etch fluoride powders, which tests only an order. Over 17 cases, the energy of an atom's whole removal from one flat face in r²SCAN+rVV10 put 28 of 38 like pairs (74%) in the measured order, where the mark was 75% and chance gives 50%. Those cases rest on seven slabs, and no other ligand or sort of surface was tested.", "A search with twice the effort and another seed led DFT to a form of one of the changed surfaces over 0.1 eV lower in 11 of 46 repeated cases (by up to 1.33 eV). Those repeats were made without any deeper search. On halides, slabs with 1.5 to 2.1 times the atoms changed 12 cases' energies by 0.076 eV on average (2.1% of their mean size), and by at most 0.22. VASP, on the same structures and where it found the same total moments, changed 26 cases' energies by 0.035 eV on average (1.3% of their mean size), and by at most 0.18. A finer k-mesh changed 24 cases' energies by 0.007 eV on average (0.2% of their mean size), and by at most 0.08.", "With two or more ligands on the atom, one search alone can miss a far lower form. ", "Molecules and crystals passed our check of the changes between like cases, against measured or tabulated enthalpies, which include the vibrations that these energies lack. r²SCAN+rVV10's mean errors, with their shares of the enthalpies' mean size, were 0.17 eV (5%) for 19 sublimations of halides, 0.10 eV (9%) for 13 gaseous dimers and adducts, 0.31 eV (33%) for 9 gas reactions that each exchange two to four F for Cl (half of it from InF₃ alone) and 0.33 eV (35%) for 4 reactions that form gaseous acetylacetonates. In the first two groups its values mostly lie above the enthalpies. On r²SCAN+rVV10's structures the four shares were 4, 8, 50 and 52% in HSE06-D3(BJ); 11, 10, 39 and 46% in rev-vdW-DF2; 43, 42, 41 and 53% in RPBE; 4, 5, 35 and 24% in ωB97M-V.", "Energies are electronic ones, extrapolated to no smearing, with no zero-point, thermal or entropy terms and no spin–orbit coupling. They hold for this slab and coverage, and the slab's size wasn't varied for this case.", "These are differences between minima. No barrier was calculated, nor any decomposition of the ligands, and each gas is the one written molecule, though some would condense or form larger ones."], "values": [{"quantity": "energy to take up the last ligand from its acid", "definition": "[the starting surface] + Htfac → [the surface with 1 tfac on its Si atom and 1 F fewer] + HF", "eV": {"r²SCAN+rVV10": 0.57, "HSE06-D3(BJ)": 0.49, "rev-vdW-DF2": 0.6, "RPBE": 1.42, "ωB97M-V": 0.39}, "agreement": "The 4 methods with dispersion agree on the sign, and span 0.21 eV, or 37% of r²SCAN+rVV10's value. RPBE, without dispersion, has the same sign as r²SCAN+rVV10."}], "states": {"about": "All of these are r²SCAN+rVV10's, unless a key names another method. An atom's number is its place in the cell, and a bonded neighbour is any atom within about 1.3 times the sum of the covalent radii. A slab's gap and edges are those of the whole thin slab at its k-points, surface states and underside included, so they aren't the material's own. The dipole is the whole cell's, and is positive where its positive end is on top. Numbers differ from state to state. Positions are those of the reacting atom, its ligands and their bonded neighbours, or of the atoms around a vacancy, with the vacuum along +z.", "each": [{"state": "the starting surface", "formula": "Si₄₅N₆₀H₂₇F₉", "bonded_neighbours_Å": {"Si85": "F133 1.59, N99 1.69, N94 1.71, N79 1.72"}, "bonds_that_tie_it_to_the_surface_Å": {"Si85": [1.69, 1.71, 1.72]}, "bader_charges_e": {"Si85": 3.27}, "gap_eV": {"r²SCAN+rVV10": 4.66, "HSE06-D3(BJ)": 5.05}, "band_edges_from_the_vacuum_eV": {"r²SCAN+rVV10": {"highest_filled": -6.26, "lowest_empty": -1.6}, "HSE06-D3(BJ)": {"highest_filled": -6.92, "lowest_empty": -1.87}}, "dipole_e_Å": -0.94, "positions_Å": "N79 2.00 1.40 11.54; Si85 1.55 2.22 12.98; N94 2.19 3.80 13.13; N99 -0.14 2.35 12.94; F133 2.05 1.40 14.25"}, {"state": "the surface with 1 tfac on its Si atom and 1 F fewer", "formula": "Si₄₅C₅H₃₁N₆₀O₂F₁₁", "other_starts_relaxed_by_dft_lie_higher_by_eV": [0.16, 0.39], "bonded_neighbours_Å": {"Si85": "O150 1.67, N99 1.69, N79 1.72, N94 1.72"}, "bonds_that_tie_it_to_the_surface_Å": {"Si85": [1.69, 1.72, 1.72]}, "ligands'_bonds_to_metal_atoms_Å": ["tfac: O150–Si85 1.67"], "rise_from_its_starting_place_Å": 0.0, "bader_charges_e": {"Si85": 3.25, "O141": -1.17, "O150": -1.43, "sum over the ligands": -0.85}, "gap_eV": {"r²SCAN+rVV10": 2.68, "HSE06-D3(BJ)": 3.7}, "band_edges_from_the_vacuum_eV": {"r²SCAN+rVV10": {"highest_filled": -5.95, "lowest_empty": -3.27}, "HSE06-D3(BJ)": {"highest_filled": -6.6, "lowest_empty": -2.89}}, "dipole_e_Å": -0.67, "positions_Å": "N79 1.98 1.39 11.55; Si85 1.53 2.22 12.98; N94 2.19 3.80 13.15; N99 -0.16 2.37 12.94; O141 4.37 -0.06 14.73; C142 4.19 0.30 15.88; C143 5.27 -0.07 16.93; F144 4.72 -0.74 17.97; F145 6.21 -0.84 16.40; F146 5.85 1.03 17.42; C147 3.08 1.05 16.39; C148 2.08 1.56 15.61; C149 0.94 2.33 16.17; O150 2.08 1.36 14.30; H151 3.03 1.23 17.45; H152 1.02 2.43 17.25; H153 0.00 1.82 15.92; H154 0.90 3.33 15.73"}, {"state": "Htfac", "formula": "C₅H₅O₂F₃", "bonded_neighbours_Å": {"H1": "O11 1.02"}, "bader_charges_e": {"H1": 0.65, "O11": -1.19}}, {"state": "HF", "formula": "HF", "bonded_neighbours_Å": {"H1": "F2 0.92"}, "bader_charges_e": {"H1": 0.72, "F2": -0.72}}]}, "notes_on_the_results": {"doubts": ["The crystal's own narrow channels run straight through the slab, to its held back. Its lowest empty level lies at its back."]}, "run_times": ["r²SCAN+rVV10 relaxation in our DFT code, with the learned potential PET-MAD choosing the steps, 4 runs (141 to 154 atoms): 72 to 137 s each on 16 vCPUs (AMD EPYC, Intel Xeon).", "r²SCAN+rVV10 single point in our DFT code, with a search for lower electronic states, 4 runs (141 to 154 atoms): 74 to 271 s each on 16 vCPUs (AMD EPYC, AMD EPYC 9755).", "search for low forms with the learned potential PET-MAD and D3(BJ) (141 atoms): 2,377 s on 32 vCPUs (Intel Xeon).", "rev-vdW-DF2 single point in our DFT code, with a search for lower electronic states, 2 runs (141 to 154 atoms): 42 to 55 s each on 16 vCPUs (AMD EPYC).", "RPBE single point in our DFT code, with a search for lower electronic states, 2 runs (141 to 154 atoms): 34 to 37 s each on 16 vCPUs (AMD EPYC).", "HSE06-D3(BJ) single point in our DFT code, with a search for lower electronic states (141 atoms): 18 s on one H200.", "ωB97M-V single point in our DFT code, with a search for lower electronic states (141 atoms): 32 s on one H200.", "search for low forms with the learned potential PET-MAD and D3(BJ) (154 atoms): 2,718 s on 16 vCPUs (AMD EPYC).", "HSE06-D3(BJ) single point in our DFT code, with a search for lower electronic states (154 atoms): 191 s on 16 vCPUs (AMD EPYC).", "ωB97M-V single point in our DFT code, with a search for lower electronic states (154 atoms): 1,249 s on 16 vCPUs (Intel Xeon).", "search for a molecule's low forms with the learned potential OrbMol-v2, 2 runs (2 to 15 atoms): 16 to 101 s each on 8 vCPUs (AMD EPYC).", "r²SCAN+rVV10 relaxation of a molecule in our DFT code, with the learned potential OrbMol-v2 choosing the steps, 2 runs (2 to 15 atoms): 12 to 47 s each on 16 vCPUs (AMD EPYC).", "r²SCAN+rVV10 single point of a molecule in our DFT code, with a search for lower electronic states (15 atoms): 43 s on 16 vCPUs (AMD EPYC).", "rev-vdW-DF2 single point of a molecule in our DFT code, with a search for lower electronic states (15 atoms): 20 s on 16 vCPUs (AMD EPYC).", "RPBE single point of a molecule in our DFT code, with a search for lower electronic states (15 atoms): 10 s on 16 vCPUs (AMD EPYC).", "HSE06-D3(BJ) single point of a molecule in our DFT code, with a search for lower electronic states (15 atoms): 19 s on one H200.", "ωB97M-V single point of a molecule in our DFT code, with a search for lower electronic states (15 atoms): 22 s on one H200.", "r²SCAN+rVV10 single point of a molecule in our DFT code, with a search for lower electronic states (2 atoms): 32 s on 8 vCPUs (AMD EPYC).", "rev-vdW-DF2 single point of a molecule in our DFT code, with a search for lower electronic states (2 atoms): 18 s on 8 vCPUs (AMD EPYC).", "RPBE single point of a molecule in our DFT code, with a search for lower electronic states (2 atoms): 9 s on 8 vCPUs (AMD EPYC).", "HSE06-D3(BJ) single point of a molecule in our DFT code, with a search for lower electronic states (2 atoms): 19 s on 8 vCPUs (AMD EPYC).", "ωB97M-V single point of a molecule in our DFT code, with a search for lower electronic states (2 atoms): 66 s on 8 vCPUs (AMD EPYC)."]}